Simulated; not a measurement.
{"formula": "Rb2NaTlBr6", "space_group": "P2_1/c", "property": "orbital make-up of the electronic states", "method": {"name": "r²SCAN+rVV10, with Löwdin's projections of the states", "program": "our DFT code", "known_error": "In our tests on 61 crystals, our DFT code and VASP agreed within 0.05 eV on a centre and 1 point on a share nine times in ten, but another choice of orbitals often changes a share by 10 to 60% of itself, and typically moves a centre by 0.1 eV, or by 0.3 for an early metal's d and 0.7 for a metal's p."}, "notes": ["Our DFT code projects the states on free atoms' orbitals, made orthogonal by Löwdin's method, and our own script averages over energy, so counts and shares are approximate.", "A shell's centre is the mean energy of the middle 80% of its filled states, over all its element's atoms, and its marks are the means around their 10% and 90% points. Its count includes its share of the bonds, so a formally empty shell has one too.", "Energies are from the valence-band top, and states are counted down to −17 eV. A shell may have gaps between its marks, so its centre is a mean and needn't be a level. Weight in a distant band can pull a mark far out, and the centre too.", "The shares of the highest filled and the lowest empty state are means over any states that are degenerate with them. Those within 0.3 eV can differ, since a flatter band nearby can outweigh that state.", "The rest of the states lies in shells that aren't named, such as most elements' outer s, or in no orbital, as between the atoms. Most metals' empty p shells aren't projected on, so their neighbours' counts and shares take in part of that weight.", "These states are calculated without spin–orbit coupling, which would split Br 4p, Rb 4p and Tl 6p.", "The remaining notes are on the crystal's structure and ground state.", "The gap of a halide in r²SCAN+rVV10 is typically 25 to 35% too narrow, by our tests."], "caution": "The crystal's structure or ground state is in some doubt; see the notes after the results.", "values": {"filled_shells": {"Rb 4p": {"electrons_per_atom": 6.0, "centre_eV": -8.77, "lower_mark_eV": -8.8, "upper_mark_eV": -8.7}, "Tl 6s": {"electrons_per_atom": 1.1, "centre_eV": -5.32, "lower_mark_eV": -10.3, "upper_mark_eV": -5.1}, "Tl 6p": {"electrons_per_atom": 1.4, "centre_eV": null, "lower_mark_eV": null, "upper_mark_eV": -1.8}, "Br 4p": {"electrons_per_atom": 5.5, "centre_eV": -0.84, "lower_mark_eV": -2.4, "upper_mark_eV": -0.2}}, "shares_within_0.3_eV_of_the_valence_band_top_percent": {"Br 4p": 99, "the rest": 1}, "shares_within_0.3_eV_of_the_conduction_band_bottom_percent": {"Br 4p": 50, "Tl 6s": 38, "the rest": 13}, "shares_of_the_highest_filled_state_percent": {"Br 4p": 99, "the rest": 1}, "shares_of_the_lowest_empty_state_percent": {"Br 4p": 46, "Tl 6s": 36, "the rest": 19}}, "structure": {"cell": {"a": 7.557, "b": 7.943, "c": 13.345, "beta": 124.25}, "sites": [["Rb", "4e", 0.2252, 0.0755, 0.7513], ["Na", "2a", 0, 0, 0], ["Tl", "2d", 0.5, 0, 0.5], ["Br", "4e", 0.1593, 0.1887, 0.4601], ["Br", "4e", 0.2773, 0.704, 0.4647], ["Br", "4e", 0.3339, 0.0024, 0.2562]], "relaxed_in": "r²SCAN+rVV10", "starting_structure": "a calculated one from the Alexandria database"}, "ground_state": {"method": "r²SCAN+rVV10", "program": "our DFT code", "energy_above_hull_meV_per_atom": 6, "magnetic_order": "none"}, "notes_on_the_results": {"notes": ["Part of Tl 6p lies far down, among the s bands, which pull its lower mark down to −13.3 eV, and can pull its centre too, which comes out at −5.72 eV, so neither is given as a value.", "The highest energy at which Rb 4p holds most of the states is −8.70 eV, and the next band begins 3.35 eV above that.", "The remaining notes are on the crystal's structure and ground state.", "Learned potentials relaxed some other structures of this formula and put them higher, and DFT didn't calculate them, so one may still be lower."]}, "run_times": {"this_property": ["Our DFT code, r²SCAN+rVV10 single point with density of states (20 atoms, 48 k-points, 280-point k-mesh for the density of states): 29 s on 16 vCPUs (AMD EPYC)."]}}